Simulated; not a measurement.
{"formula": "Ba2Al6O11", "space_group": "Pnnm", "property": "surface energy and band edges", "of": {"face": "(0 0 1)", "terminations": ["AlO2 (out of AlO4), with Ba4Al2O6 at 1.38 Å beneath it as cut", "2 O (out of AlO4), with 2 Al at 0.15 Å beneath it as cut"]}, "method": {"name": "r²SCAN on a slab, with HSE06 for the band edges that are marked so", "program": "dft", "known_error": "In our tests on ten faces, ionisation energies were on average 0.4 eV off in HSE06 and 0.8 in r²SCAN, and up to 1.1 and 1.7 too low (MgO), and seven faces' affinities 0.3 and 0.4 eV off on average, and up to 0.9 and 1.2; the surface energy is untested."}, "notes": ["The band edges are the crystal's own, and leave out the face's states in the gap, which either side may hold.", "The cut shares one plane's atoms unevenly between the two sides, and a face that ends in a whole plane can have very different values.", "The cut breaks 10.7 Ba–O (2.71 to 3.28 Å) and 8.9 Al–O (1.74 to 1.94 Å) bonds per nm², for the two new faces together.", "The slab's two sides differ, so its energy and stress are their means, and any pair of numbers is in the order of the terminations.", "The slab is bare and stoichiometric. A learned potential (PET-OMat) chose its cut and starting positions, from which r²SCAN relaxed it, with its middle held. A reconstruction may have been missed.", "The remaining notes are on the crystal's structure and ground state.", "The gap in r²SCAN is typically 20 to 30% too narrow, by our tests."], "caution": "Some of these results are doubtful; see the notes after them.", "structure": {"cell": {"a": 4.923, "b": 22.766, "c": 8.483}, "sites": [["Ba", "4g", 0.0305, 0.1558, 0], ["Ba", "4g", 0.3936, 0.6386, 0], ["Al", "2a", 0, 0, 0], ["Al", "2c", 0, 0.5, 0], ["Al", "4e", 0, 0, 0.3327], ["Al", "8h", 0.011, 0.4274, 0.3194], ["Al", "8h", 0.1129, 0.2869, 0.2039], ["O", "4g", 0.0649, 0.2953, 0], ["O", "4g", 0.3274, 0.4579, 0], ["O", "4g", 0.3338, 0.0565, 0], ["O", "8h", 0.011, 0.3501, 0.3058], ["O", "8h", 0.0365, 0.7792, 0.2644], ["O", "8h", 0.1519, 0.9538, 0.1626], ["O", "8h", 0.1763, 0.5461, 0.1601]], "relaxed_in": "r²SCAN", "starting_structure": "a guess, made by putting other elements into another crystal's structure, and relaxing or resizing it with learned potentials", "slab": {"atoms": 228, "thickness_A": 25.5, "surface_cell": {"a": 4.92, "b": 22.77, "gamma": 90.0}}}, "values": {"mean_surface_energy_J_per_m2": 1.61, "ionisation_energy_eV": [5.34, 6.46], "electron_affinity_eV": [0.36, 1.48], "ionisation_energy_hse06_eV": [6.07, 7.21], "electron_affinity_hse06_eV": [0.1, 1.24], "filled_surface_states_above_valence_top_eV": 0.86, "empty_surface_states_below_conduction_bottom_eV": 1.21, "mean_tensile_surface_stress_averaged_over_directions_N_per_m": 0.7, "outer_atoms_move_out_from_slab_middle_A": [{"Al": -0.3, "O": 0.09}, {"O": -0.15}]}, "ground_state": {"method": "r²SCAN", "program": "dft", "energy_above_hull_meV_per_atom": 0, "magnetic_order": "none"}, "notes_on_the_results": {"notes": ["Relaxing forms new Al–O bonds of 1.86 Å in place of severed ones.", "Another cut of this face, which the learned potential puts about as low or lower, wasn't calculated to the end or failed a check."]}, "run_times": {"this_property": ["The learned potential PET-OMat, first guess at the structure, which DFT may not use (76 atoms): 13 s on 4 vCPUs (AMD EPYC).", "The learned potential PET-OMat, screening and relaxations of candidate slabs, 8 runs: from 7 s (at most 128 atoms) to 10 min (at most 200 atoms, 4 faces) on 16 vCPUs, summing to 30 min.", "r²SCAN single point, 23 runs: from 16 s (76 atoms, 15 k-points) to 20 min (228 atoms, 33 k-points, cell with vacuum) on 16 vCPUs, summing to 1.8 h.", "r²SCAN relaxation in a fixed cell, 4 runs (cell with vacuum): from 35 s (76 atoms, 8 k-points, 7 steps) to 3.6 min (228 atoms, 4 k-points, 8 steps) on 16 vCPUs (Intel Xeon), summing to 8.0 min.", "r²SCAN single point with band energies, 4 runs: from 16 s (76 atoms, 8 k-points, bands at 1 k-point) to 5.2 min (228 atoms, 5 k-points, bands at 14 k-points, cell with vacuum) on 16 vCPUs (Intel Xeon), summing to 9.6 min.", "HSE06 single point (76 atoms, 8 k-points): 50 s on 32 vCPUs (Intel Xeon).", "HSE06 single point, 2 runs (cell with vacuum): 2.6 min (76 atoms, 6 k-points) and 4.7 min (152 atoms, 3 k-points) on 16 vCPUs (Intel Xeon).", "Together these used 44 vCPU-hours.", "These runs were for 6 cuts of its faces together."]}}